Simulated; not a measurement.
{"formula": "Rb2KVF6", "space_group": "C2/m", "property": "effective masses", "method": {"name": "r²SCAN+U without spin–orbit coupling or phonons, as the bare bands' conductivity masses, averaged over each edge's carriers at 300 K", "program": "The DFT code and BoltzTraP2 26.3.1"}, "notes": ["A carrier's mass is the harmonic mean over directions.", "The distance to the next band is the least at one k-point, among the states within 0.1 eV of the edge.", "A density-of-states mass is that of one band with both spins which would hold as many carriers.", "The moments are held in their order, which a real crystal may have lost at 300 K. Another order, even of nearly the same energy, can halve or double a heavy mass.", "Values are capped at 50 mₑ. A heavier mass is only rough, and the interpolation's noise can make it far too light.", "These masses can depend strongly on the U, and with the same U two codes differed by a quarter in one of our tests. Real carriers in such a crystal may hop as small polarons, which are left out.", "Coordinates of k are in the reciprocal axes of the conventional cell.", "The remaining notes are on the crystal's structure and ground state.", "In our tests on five chlorides and bromides, the gap in r²SCAN with a U was up to 1.5 eV too narrow. We have tested no fluoride, whose gap may be several eV too narrow.", "r²SCAN+U can choose the wrong magnetic order, or give one to a crystal that really has none.", "With a U, an order of the d orbitals can distort a crystal far more than it really does."], "caution": "Some of these results are doubtful; see the notes after them.", "structure": {"cell": {"a": 10.818, "b": 6.192, "c": 6.372, "beta": 125.36}, "sites": [["Rb", "4i", 0.2466, 0, 0.7453], ["K", "2a", 0, 0, 0], ["V", "2d", 0, 0.5, 0.5], ["F", "4i", 0.2843, 0, 0.2267], ["F", "8j", 0.0316, 0.2786, 0.3181]], "relaxed_in": "r²SCAN+U (U = 1 eV on V)", "starting_structure": "a measured one from the Crystallography Open Database"}, "values": {"electron_mass_mₑ": "over 50", "electron_masses_by_direction_mₑ": {"along b": "over 50", "at 17° from the normal to the bc plane": "over 50", "at 17° from c": "over 50"}, "electron_density_of_states_mass_mₑ": 14, "effective_density_of_conduction_states_at_300_K_per_cm3": 1.4e+21, "conduction_bottom_at": "Γ", "distance_to_the_next_conduction_band_of_its_spin_eV": 2.16, "distance_to_the_conduction_bottom_of_the_other_spin_eV": 1.24, "hole_mass_mₑ": "over 50", "hole_masses_by_direction_mₑ": {"along b": 46, "at 11° from the normal to the ab plane": "over 50", "at 11° from a": "over 50"}, "hole_density_of_states_mass_mₑ": 23, "effective_density_of_valence_states_at_300_K_per_cm3": 2.8e+21, "valence_top_at": "zone-boundary point k = (0.5, 0.5, −0.5)", "distance_to_the_next_valence_band_of_its_spin_eV": 0.0, "distance_to_the_valence_top_of_the_other_spin_eV": "over 3"}, "ground_state": {"method": "r²SCAN+U", "program": "dft", "energy_above_hull_meV_per_atom": 0, "magnetic_order": "ferromagnetic", "kind_of_order_is_decided_in_this_method": false}, "notes_on_the_results": {"notes": ["Electrons, whose edge lies at Γ: 75 mₑ along b, 78 at 17° from the normal to the bc plane and 170 at 17° from c, with a harmonic mean of 94. Their density-of-states mass, that of one band with both spins which would hold as many carriers as all their valleys do, is 14.4 mₑ. At the edge's own wavevector, the next band of its spin lies 2.18 eV higher. Among the states within 0.1 eV of the edge, that vertical distance falls to about 2.16 eV. The other spin's edge lies about 1.24 eV higher.", "Holes, whose edge lies at the zone-boundary point k = (0.5, 0.5, −0.5): 46.5 mₑ along b, 68 at 11° from the normal to the ab plane and 150 at 11° from a, with a harmonic mean of 70. Their density-of-states mass, that of one band with both spins which would hold as many carriers as all their valleys do, is 23.1 mₑ. At the edge's own wavevector, the next band of its spin lies 0.08 eV lower. Among the states within 0.1 eV of the edge, that vertical distance falls to zero. The other spin's edge lies about 3.59 eV lower.", "HSE06 puts the valence top at zone-boundary point k = (1, 0, 0), so the holes' masses may differ from these.", "The gap of these bands, 1.85 eV, is well under HSE06's, 3.68, but HSE06 can overstate the gaps of such compounds, so either may be the nearer.", "The remaining notes are on the crystal's structure and ground state.", "The crystal's relaxation began in space group Fm-3m with 10 atoms in the primitive cell, and didn't keep that symmetry.", "The magnetic order is undecided, since the lowest states are too close to rank with confidence."], "on_the_method": {"known_error": "We have no test on magnets or on bands as narrow as its electrons' and holes', whose masses depend strongly on the functional and the U, and whose real carriers often hop as small polarons."}}, "run_times": {"this_property": ["r²SCAN+U single point with band energies, 4 runs (10 atoms, 6×6×6 k-mesh, spin-polarised): from 10 s (bands at 48 k-points) to 31 s (bands at 320 k-points) on 16 vCPUs (AMD EPYC), summing to 78 s.", "BoltzTraP2, band interpolation and Boltzmann transport (10 atoms, 3 bands, 96 irreducible k-points): 4 s on 4 vCPUs (Intel Xeon).", "Together these used 21 vCPU-minutes."]}}